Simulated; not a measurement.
{"formula": "La2Ir4CuSn3", "space_group": "P-4m2", "property": "Mössbauer parameters", "of": {"nucleus": "119Sn"}, "method": {"name": "r²SCAN", "program": "dft", "known_error": "In our tests its isomer shifts missed 27 measured ones by 0.12 mm/s on average, and its splittings were typically a quarter off, and too large for tin(II)."}, "notes": ["The parameters are for atoms at rest. Velocities are for the γ ray of 23.87 keV. The splitting has the sign of eQVzz, for the excited level's tabulated quadrupole moment Q of −132 mb (Stone, IAEA, INDC(NDS)-0833, 2021). A site's number counts its element's sites in the structure's order.", "The isomer shift is against CaSnO₃ or SnO₂, from the density at the nucleus by a straight line that is fitted to the measured shifts of 27 sites. How well it ranks similar crystals hasn't been tested.", "Spin–orbit coupling is left out, which can move the gradients at and beside Ir and Sn. In our tests it moved some heavy elements' by next to nothing, and Bi's in Bi₂Se₃ by over half."], "values": {"sites": {"Sn1": {"isomer_shift_mm_per_s": 1.65, "quadrupole_splitting_mm_per_s": 0.62, "Vzz_1e21_V_per_m2": -7.5, "asymmetry": 0, "Vzz_axis": "along c"}, "Sn2": {"isomer_shift_mm_per_s": 1.48, "quadrupole_splitting_mm_per_s": 0.56, "Vzz_1e21_V_per_m2": -6.73, "asymmetry": 0.06, "Vzz_axis": "along c (towards a neighbouring Ir)"}}, "mean_isomer_shift_mm_per_s": 1.54}, "structure": {"cell": {"a": 4.352, "c": 11.082}, "sites": [["La", "2g", 0, 0.5, 0.2587], ["Ir", "1a", 0, 0, 0], ["Ir", "1b", 0.5, 0.5, 0], ["Ir", "2g", 0, 0.5, 0.6335], ["Cu", "1c", 0.5, 0.5, 0.5], ["Sn", "1d", 0, 0, 0.5], ["Sn", "2g", 0, 0.5, 0.8692]], "relaxed_in": "r²SCAN", "starting_structure": "a calculated one from the Alexandria database"}, "ground_state": {"method": "r²SCAN", "program": "dft", "energy_above_hull_meV_per_atom": 61, "magnetic_order": "none"}, "notes_on_the_results": {"notes": ["By Löwdin's projections, Sn1's valence shell holds 1.40 s and 2.83 p electrons, of which the p orbital along the axis of Vzz holds 0.96 electrons, and the two across it 0.93 each on average; Sn2's valence shell holds 1.34 s and 2.87 p electrons, of which the p orbital along the axis of Vzz holds 0.98 electrons, and the two across it 0.94 each on average. These counts move charge from anions to cations, so they compare only between sites with like neighbours, and to about 0.03 electron. In our tests an imbalance of under 0.2 electron followed the gradient poorly. In a few test crystals an s electron was worth about +3.6 mm/s of shift, and a p electron −0.4."]}, "run_times": {"this_property": ["r²SCAN single point with electric field gradients, 2 runs (10 atoms): 20 s (1,960 k-points) and 23 s (968 k-points) on 16 vCPUs.", "r²SCAN single point (10 atoms, 384 k-points): 70 s on 4 vCPUs (Intel Xeon).", "Together these used 16 vCPU-minutes."]}}